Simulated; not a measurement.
{"formula": "Tl2Sc2PaS6", "space_group": "C2/m", "property": "magnetic ordering temperature, exchange couplings and magnons", "method": {"name": "r²SCAN+rVV10 fit to collinear orders' energies, with a classical Monte Carlo", "program": "The DFT code and UppASD 6.0.2", "known_error": "Our tests had too few crystals with such spins to give its error."}, "notes": ["These values belong to the calculated collinear order, which may well not be the real one, and another order would have others.", "The couplings are from the energies of collinear orders, with the relaxed crystal held. 10 runs were made, in cells of up to 22 atoms. The k-meshes have 30 to 45 points.", "The Curie–Weiss temperature is much rougher than an ordering temperature, and can have the wrong sign where couplings compete.", "With the same couplings, quantum spins S would have mean-field and Curie–Weiss temperatures (S + 1)/S times as large as these classical ones.", "The remaining notes are on the crystal's structure and ground state.", "Few compounds of Pa have been made, so a missing competing phase is likelier than usual.", "A partly filled 5f shell has several states in r²SCAN, and a calculation can end in one that is up to 0.1 eV per atom above the lowest, with another gap and another ranking of the magnetic orders.", "r²SCAN puts the filled 5f levels of protactinium too high and the empty ones too low, so the real gap may be much wider than r²SCAN's.", "The ground state's two gaps alone don't show whether spin–orbit coupling has inverted the bands.", "With spin–orbit coupling a gap in r²SCAN+rVV10 is usually too narrow, unless the bands are inverted, so it needn't be nearer the real one than the gap without.", "r²SCAN+rVV10 can choose the wrong magnetic order, or give one to a crystal that really has none."], "caution": "Some of these results are doubtful; see the notes after them.", "structure": {"cell": {"a": 6.638, "b": 11.555, "c": 7.799, "beta": 106.33}, "sites": [["Tl", "4g", 0, 0.1646, 0], ["Sc", "4h", 0, 0.3332, 0.5], ["Pa", "2c", 0, 0, 0.5], ["S", "4i", 0.2834, 0, 0.3077], ["S", "8j", 0.2348, 0.1734, 0.6918]], "relaxed_in": "r²SCAN+rVV10", "starting_structure": "a calculated one from the Alexandria database"}, "values": {"curie_temperature_K": null}, "ground_state": {"method": "r²SCAN+rVV10", "program": "dft", "energy_above_hull_meV_per_atom": 42, "magnetic_order": "ferromagnetic", "kind_of_order_is_decided_in_this_method": false}, "notes_on_the_results": {"notes": ["Because of the f moments of Pa, none of the figures below is given as a value.", "They are fitted to E = −Σ J e·e over pairs of unit vectors, so a positive J favours parallel spins. There are 4 couplings, out to 8.7 Å, which take in those of longer bonds. Of the couplings, 2 are too small to tell from none, and taken as none. The fit misses the energies by 0.10 meV per spin, where those energies span 5.8 meV per spin. So large a misfit could hide weak couplings that matter, so the results are rough. The spins are Pa 1.0 μB, by the orders' net moments. Spin–orbit coupling is left out, and the functional describes the f moments of Pa badly, so what follows may be far from the truth.", "The chief couplings in meV, each with the first atom's number of such neighbours: Pa–Pa +1.35 (2 at 6.64 Å), +1.42 (4 at 6.66 Å).", "All of one atom's couplings add up to: Pa +8.38 meV.", "In the model this order is stable against every small turn, so no spiral, canting or other order lies lower.", "In a classical Monte Carlo (UppASD) it orders at 16 K, against 32 K in mean field. In one direction its order has next to no stiffness, since its layers or chains are hardly coupled or since couplings cancel, and a lone layer or chain of such spins never quite orders. So the Monte Carlo's figure is only an estimate: the temperature at which the order spreads across the finite sample that was simulated, or across one of its layers. Whether and where the real crystal orders would depend on its anisotropy and on quantum fluctuations, which are left out. The Curie–Weiss temperature is +32 K for these classical spins.", "Magnons, by UppASD's linear spin-wave theory without anisotropy: their band is 25 meV wide, and some spins twist almost freely, at least in one direction, so no stiffness is given for the long waves.", "The remaining notes are on the crystal's structure and ground state.", "The ground state's moments on protactinium are the spins alone, without the orbital moments that spin–orbit coupling brings. The real moments on protactinium, and their order, may be quite different, or they may vanish.", "The magnetic order is undecided, since the lowest states are too close to rank with confidence."]}, "run_times": {"this_property": ["r²SCAN+rVV10 single point, 10 runs (22 atoms, spin-polarised): from 16 s to 39 s (both of those: 45 k-points) on 16 vCPUs (Intel Xeon), summing to 4.4 min.", "UppASD, classical Heisenberg Monte Carlo temperature scan with the model's ground state and spin waves (1 spin and 3 couplings per cell, supercells of some thousands of spins): 23 s on 16 vCPUs (AMD EPYC).", "Together these used 77 vCPU-minutes."]}}